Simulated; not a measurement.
{"formula": "Mg2Pd8As", "space_group": "P4/mmm", "property": "plasma frequency and Fermi velocity", "method": {"name": "r²SCAN", "program": "The DFT code and BoltzTraP2 26.3.1", "known_error": "In our tests on 28 metals, its plasma frequencies missed the measured ones by 13% in the median and were mostly too high, most of all in the magnets Fe and FeSn, at 1.7 and 2.6 times the measured."}, "notes": ["BoltzTraP2 interpolated the bands from 767 irreducible k-points. The sums over the Fermi surface are at 300 K, without spin–orbit coupling. The plasma frequency is Drude's, unscreened. All electrons are taken to have one mean free path λ, which isn't calculated. Correlations that make electrons heavier are left out."], "values": {"plasma_frequency_eV": 4.54, "rms_fermi_velocity_1e5_m_per_s": 5.22, "resistivity_times_mean_free_path_1e-16_ohm_m2": 13.9, "lowest_plasma_frequency_eV": 4.44, "highest_plasma_frequency_eV": 4.59, "resistivity_times_mean_free_path_along_best_axis_1e-16_ohm_m2": 13.7, "resistivity_times_mean_free_path_along_worst_axis_1e-16_ohm_m2": 14.4}, "structure": {"cell": {"a": 3.963, "c": 10.902}, "sites": [["Mg", "2g", 0, 0, 0.3193], ["Pd", "2e", 0, 0.5, 0.5], ["Pd", "2h", 0.5, 0.5, 0.3205], ["Pd", "4i", 0, 0.5, 0.1373], ["As", "1c", 0.5, 0.5, 0]], "relaxed_in": "r²SCAN", "starting_structure": "a calculated one, made by putting other elements into a structure from the Materials Project or the Crystallography Open Database and relaxing it with the learned potential PET-OMat"}, "ground_state": {"method": "r²SCAN", "program": "dft", "energy_above_hull_meV_per_atom": 8, "magnetic_order": "none"}, "notes_on_the_results": {"notes": ["The plasma frequency is 4.59 eV in the ab plane and 4.44 along c, with a root mean square of 4.54. On their own k-mesh, these sums have 0.45 states per eV and atom at the Fermi level.", "The resistivity times λ is 13.7 × 10⁻¹⁶ Ω m² in the ab plane and 14.4 along c, with a harmonic mean of 13.9."]}, "run_times": {"this_property": ["r²SCAN single point with band energies (11 atoms, 256 k-points, bands at 56 k-points): 22 s on 4 vCPUs (AMD EPYC).", "r²SCAN single point with band energies, 6 runs (11 atoms, 256 k-points): from 13 s (bands at 126 k-points) to 23 s (bands at 767 k-points) on 16 vCPUs (AMD EPYC), summing to 1.8 min.", "BoltzTraP2, band interpolation and Boltzmann transport, 4 runs (11 atoms, 9 bands): from 8 s (56 irreducible k-points) to 12 s (767 irreducible k-points) on 4 vCPUs (AMD EPYC), summing to 38 s.", "Together these used 33 vCPU-minutes."]}}